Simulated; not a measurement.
{"formula": "Rb2La2CeS6", "space_group": "C2/m", "property": "effective masses", "method": {"name": "r²SCAN+rVV10 without spin–orbit coupling or phonons, as the bare bands' conductivity masses, averaged over each edge's carriers at 300 K", "program": "The DFT code and BoltzTraP2 26.3.1"}, "notes": ["A carrier's mass is the harmonic mean over directions.", "The distance to the next band is the least at one k-point, among the states within 0.1 eV of the edge.", "A density-of-states mass gives the effective density of states at 300 K, and can lie under the conductivity mass where a band isn't parabolic.", "Values are capped at 50 mₑ. A heavier mass is only rough, and the interpolation's noise can make it far too light.", "Coordinates of k are in the reciprocal axes of the conventional cell.", "The remaining notes are on the crystal's structure and ground state.", "r²SCAN leaves the 4f electron of trivalent Ce at the Fermi level, which can make an insulator a metal. A partly filled 4f shell has several states in r²SCAN, and a calculation can end in one that is up to 0.1 eV per atom above the lowest.", "The gap in r²SCAN+rVV10 is typically 20 to 30% too narrow, by our tests."], "caution": "Some of these results are doubtful; see the notes after them.", "structure": {"cell": {"a": 7.33, "b": 12.587, "c": 8.052, "beta": 107.76}, "sites": [["Rb", "4g", 0, 0.1699, 0], ["La", "4h", 0, 0.3345, 0.5], ["Ce", "2c", 0, 0, 0.5], ["S", "4i", 0.2489, 0, 0.308], ["S", "8j", 0.2225, 0.1607, 0.6916]], "relaxed_in": "r²SCAN+rVV10", "starting_structure": "a calculated one from the Alexandria database"}, "values": {"electron_mass_mₑ": "over 50", "electron_masses_by_direction_mₑ": {"along b": "over 50", "along a": "over 50", "normal to the ab plane": "over 50"}, "electron_density_of_states_mass_mₑ": 34, "effective_density_of_conduction_states_at_300_K_per_cm3": 5.1e+21, "conduction_bottom_at": "zone-boundary point k = (0.5, 0.5, −0.5)", "distance_to_the_next_conduction_band_eV": 0.14, "hole_mass_mₑ": 2.1, "hole_masses_by_direction_mₑ": {"along b": 1.5, "at 4° from a": 1.7, "at 4° from the normal to the ab plane": 6.4}, "hole_density_of_states_mass_mₑ": 3.0, "effective_density_of_valence_states_at_300_K_per_cm3": 1.3e+20, "valence_top_at": "zone-boundary point k = (0, 1, 0)", "distance_to_the_next_valence_band_eV": 0.1}, "ground_state": {"method": "r²SCAN+rVV10", "program": "dft", "energy_above_hull_meV_per_atom": 54, "magnetic_order": "none"}, "notes_on_the_results": {"notes": ["The conduction band comes within 0.02 eV of its bottom at the zone-boundary point k = (0, 1, 0) too.", "Electrons, whose edge lies at the zone-boundary point k = (0.5, 0.5, −0.5): 2600 mₑ along b, 2800 along a and 31000 normal to the ab plane, with a harmonic mean of 3900. Their band comes within 0.02 eV of that edge at the zone-boundary point k = (0, 1, 0), where the gap counts as direct. Their density-of-states mass, with all bands and valleys, is 34.4 mₑ. At the edge's own wavevector, the next band lies 0.15 eV higher. Among the states within 0.1 eV of the edge, that vertical distance falls to about 0.14 eV.", "With spin–orbit coupling the conduction bottom is at Γ, so the electrons' masses may differ from these.", "The gap of these bands, 1.45 eV, is well under HSE06's with spin–orbit coupling, 2.44, so their edges may be other states than the real ones, or have other shapes.", "The conduction band may be cerium's 4f, which r²SCAN misplaces.", "The remaining notes are on the crystal's structure and ground state.", "Its Ce comes out tetravalent, with no moment, which is doubtful in a compound without N, O, F or Cl: in our tests Ce was trivalent in all 30 such compounds that had a gap and a measured structure, though most of their formulas ask for that. So the real crystal, if it exists, may have moments on Ce, and then a narrower gap or none, whatever the method's usual error."], "on_the_method": {"known_error": "We have no test on bands as narrow as its electrons', whose masses depend strongly on the functional, and whose real carriers often hop as small polarons."}}, "run_times": {"this_property": ["r²SCAN+rVV10 single point with band energies, 5 runs (11 atoms, 24 k-points): from 13 s (bands at 55 k-points) to 37 s (bands at 320 k-points) on 16 vCPUs (Intel Xeon), summing to 1.9 min.", "r²SCAN+rVV10 single point with band energies (11 atoms, 24 k-points, bands at 1 k-point): 7 s on 4 vCPUs (AMD EPYC).", "BoltzTraP2, band interpolation and Boltzmann transport (11 atoms, 13 bands, 563 irreducible k-points): 7 s on 4 vCPUs (AMD EPYC).", "Together these used 32 vCPU-minutes."]}}